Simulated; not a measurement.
{"formula": "Pd12Sn3As", "space_group": "P4/mmm", "property": "optical response and colour of a metal", "method": {"name": "r²SCAN", "program": "dft", "known_error": "In our tests on 21 metals, its reflectance near 633 nm missed the measured one by 4 percentage points in the median, but by 19 to 28 in copper, TiN and AuAl₂, and in an earlier test by 38 in VN."}, "notes": ["The spectrum is that of independent particles, without local fields or spin–orbit coupling. The free electrons' damping isn't calculated, but taken as 0.1 eV. The transitions between bands are smeared by 0.1 eV, and their lifetimes, which would smooth peaks and dips, are left out.", "A reflectance is a flat surface's at normal incidence, and the colour is that of its mirror reflection in daylight. They and ε are means over polarisations. The film is free-standing and has that mean ε, and the sunlight is AM1.5G. The sphere is far smaller than the wavelength, and a value for a range is a mean over photon energy.", "The lowest plasmon is taken as the first energy at which ε₁ rises through zero with an ε₂ under 2, or under 5 if that zero is sharp."], "structure": {"cell": {"a": 3.988, "c": 15.89}, "sites": [["Pd", "1a", 0, 0, 0], ["Pd", "1b", 0, 0, 0.5], ["Pd", "2g", 0, 0, 0.2538], ["Pd", "4i", 0, 0.5, 0.1266], ["Pd", "4i", 0, 0.5, 0.3794], ["Sn", "1c", 0.5, 0.5, 0], ["Sn", "2h", 0.5, 0.5, 0.2515], ["As", "1d", 0.5, 0.5, 0.5]], "relaxed_in": "r²SCAN", "starting_structure": "a calculated one from the Alexandria database"}, "values": {"unscreened_plasma_energy_of_free_electrons_eV": 2.29, "least_unscreened_plasma_energy_over_polarisations_eV": 1.67, "polarisation_of_plasmon_and_onset": "across c", "lowest_plasmon_eV": null, "interband_onset_eV": null, "reflectance_percent": {"450 nm": 65, "550 nm": 67, "633 nm": 66, "650 nm": 66}, "permittivity_at_633_nm": {"ε1": -8.1, "ε2": 35}, "interband_ε2": {"0.5 eV": 38, "0.75 eV": 44, "1 eV": 49, "1.25 eV": 52, "1.5 eV": 50, "2 eV": 33, "3 eV": 12, "5 eV": 5.9}, "plasmonic_quality_−ε1/ε2_at_633_nm": 0.23, "colour_CIELAB": {"L*": 85, "a*": -1, "b*": 1, "C*": 2}, "sunlight_absorbed_by_an_opaque_piece_percent": 35, "daylight_through_a_10_nm_film_percent": 14, "width_of_hyperbolic_range_eV": 0.0, "absorption_of_a_small_sphere_in_water_um2_per_um3": {"400 to 700 nm": 12, "700 to 1350 nm": 2.7}, "mean_interband_ε2_from_800_to_2500_nm": 47}, "ground_state": {"method": "r²SCAN", "program": "dft", "energy_above_hull_meV_per_atom": 48, "magnetic_order": "none"}, "notes_on_the_results": {"notes": ["The free electrons' plasma energy is 2.29 eV (2.6 across c and 1.7 along c). The plasmon is given for light polarised across c, where the crystal conducts best. That polarisation's ε₁ first rises through zero at 0.34 eV, but with an ε₂ of 55 that is too damped to count as a plasmon. That polarisation has no plasmon up to 24 eV.", "Up to 8 eV, the mean ε₂ of the transitions between bands has a local peak of 52 at 1.3 eV. For light polarised across c, the ε₂ of the transitions between bands is already over 1 at 0.3 eV, the lowest energy that is looked at, so no onset is given.", "The absorption of a small sphere of it in water has no strong, clear peak between 0.5 and 5 eV, but rises to 74 μm² per μm³ by 5 eV. The sphere's plasmon needs ε₁ near −3.5 and a small ε₂.", "From 1.59 eV to 1.74 eV, ε₁ is negative for one polarisation and positive for another. But to count as hyperbolic it has to be larger in size than ε₂ in both, and no such range is 0.05 eV wide. Within that stretch it comes nearest at 1.63 eV, where ε is −2.2 + 47i across c and 1.9 + 43i along c."]}, "run_times": {"this_property": ["r²SCAN single point with independent-particle optics (16 atoms, 256 k-points, 128-point k-mesh for the optics, 275 bands, k·p interpolation between the k-points): 4.5 min on 4 vCPUs (Intel Xeon)."]}}